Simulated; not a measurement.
{"formula": "Sc6Si2Se3S", "space_group": "C2/m", "property": "orbital make-up of the electronic states", "method": {"name": "r²SCAN, with Löwdin's projections of the states", "program": "our DFT code", "known_error": "In our tests on 61 crystals, our DFT code and VASP agreed within 0.05 eV on a centre and 1 point on a share nine times in ten, but another choice of orbitals often changes a share by 10 to 60% of itself, and typically moves a centre by 0.1 eV, or by 0.3 for an early metal's d and 0.7 for a metal's p."}, "notes": ["Our DFT code projects the states on free atoms' orbitals, made orthogonal by Löwdin's method, and our own script averages over energy, so counts and shares are approximate.", "A shell's centre is the mean energy of the middle 80% of its filled states, over all its element's atoms, and its marks are the means around their 10% and 90% points. Its count includes its share of the bonds, so a formally empty shell has one too.", "Energies are from the Fermi level, and states are counted down to −17 eV. A shell may have gaps between its marks, so its centre is a mean and needn't be a level. Weight in a distant band can pull a mark far out, and the centre too.", "Densities of states are of both spins, and are converged to about 5%, except beside narrow peaks and in dips. Those at the Fermi level are averaged over about 0.1 eV, so beside a steep edge they take in its tail.", "The rest of the states lies in shells that aren't named, such as most elements' outer s, or in no orbital, as between the atoms. Most metals' empty p shells aren't projected on, so their neighbours' counts and shares take in part of that weight.", "The d shell of Sc is wide enough to take in part of the neighbours' states, so its weight in the filled states and at the Fermi level can be too high.", "These states are calculated without spin–orbit coupling, which would split Se 4p."], "values": {"filled_shells": {"Sc 3d": {"electrons_per_atom": 1.9, "centre_eV": -2.97, "lower_mark_eV": -7.7, "upper_mark_eV": -0.5}, "Si 3p": {"electrons_per_atom": 3.4, "centre_eV": -2.12, "lower_mark_eV": -4.2, "upper_mark_eV": -1.2}, "Se 4p": {"electrons_per_atom": 4.8, "centre_eV": -4.63, "lower_mark_eV": -6.0, "upper_mark_eV": -3.3}, "S 3p": {"electrons_per_atom": 4.8, "centre_eV": -5.3, "lower_mark_eV": -6.3, "upper_mark_eV": -4.1}}, "states_at_the_fermi_level_per_eV_per_atom": 0.33, "mean_states_per_eV_per_atom_in_ranges_from_the_fermi_level": {"−1.5 to 0 eV": 0.27, "−0.3 to 0 eV": 0.28, "0 to 0.3 eV": 0.35, "0 to 1.5 eV": 0.7}, "shares_at_the_fermi_level_percent": {"Sc 3d": 83, "Si 3p": 5, "Se 4p": 5, "S 3p": 1, "the rest": 6}, "states_at_the_fermi_level_per_eV_per_atom_of_its_element": {"Sc 3d": 0.55, "Si 3p": 0.094, "Se 4p": 0.061, "S 3p": 0.042}}, "structure": {"cell": {"a": 16.817, "b": 3.819, "c": 7.739, "beta": 104.11}, "sites": [["Sc", "4i", 0.1639, 0, 0.5959], ["Sc", "4i", 0.1688, 0, 0.0761], ["Sc", "4i", 0.4929, 0, 0.257], ["Si", "4i", 0.333, 0, 0.1664], ["Se", "2a", 0, 0, 0], ["Se", "4i", 0.3358, 0, 0.6639], ["S", "2c", 0, 0, 0.5]], "relaxed_in": "r²SCAN", "starting_structure": "a calculated one from the Alexandria database"}, "ground_state": {"method": "r²SCAN", "program": "our DFT code", "energy_above_hull_meV_per_atom": 19, "magnetic_order": "none"}, "notes_on_the_results": {"notes": ["Within 1.5 eV of the Fermi level the density of states, per eV and atom and averaged over about 0.1 eV, is highest (1.34) at the upper end of that range. Within 1.5 eV of the Fermi level it is lowest (0.12) at −0.70 eV."]}, "run_times": {"this_property": ["Our DFT code, r²SCAN single point with density of states (12 atoms, 500 k-points, 2,916-point k-mesh for the density of states): 78 s on 16 vCPUs (AMD EPYC)."]}}